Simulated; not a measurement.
{"material": "amorphous SiO₂/largely crystalline HfO₂ with an oxide layer of 50% Y and 50% Zr", "family": "dipole layers between amorphous silica and largely crystalline hafnia", "design": {"dopant": "Y", "codopant": "Zr", "share": 50}, "added_cations_1e14_per_cm2": {"Y": 3.63, "Zr": 3.63}, "method": "Learned potentials made this structure. NEP89 quenched the two films, and PET-MAD relaxed them, and then, with every mass set to 25 u, melted the middle of the stack at 5000 K, held it at 3200 K for 4.5 ps, cooled it to 1400 K in 9 ps and then to 100 K, and relaxed it. r²SCAN at 500 eV (PAW, Γ point, dipole correction) then relaxed it for up to 12 steps, towards 0.12 eV/Å. Atoms tagged 0 stayed where the potentials put them, and those tagged 2 moved as one body. The undoped stacks' and crystalline oxides' values were calculated beforehand in the DFT code, with the same PAW files. A threshold shift is the vacuum step of a blank, which is the same stack with a layer of HfO₂, less this stack's.", "check_against_measurements": "This method missed its check: for six elements, differences between mean shifts were 0.32 V off, where 0.25 was allowed and predicting no change gives 0.44. That supports a large change's direction, and not its size. The other quantities are unchecked. Measured with Y alone, in other stacks: −0.14 V for 0.1 nm of its oxide, and −0.22 V for 0.7 nm (Zheng et al., IEEE Transactions on Electron Devices, 2022). No measured shift was compared for Zr.", "limits": "There is no silicon channel, gate metal or fixed charge, and the layer was put at the interface by hand. The potentials have no explicit long-range electrostatics. PET-MAD's energies favour large dipoles more than r²SCAN's do, so it probably exaggerates differences between layers. The slab's free faces can set its gap. The melt's height is fixed by an assumed volume for each oxide, which the added thickness mostly repeats.", "note": "This is one small glass. Its step scatters from glass to glass by 0.6 to 1.2 V, depending on the layer, so only the mean of many is a prediction. A state's shares are as the DFT code divides it among the atoms, and another division would give other shares.", "zero_of_the_shifts": "The blank only adds HfO₂ to HfO₂, which should shift nothing, yet its vacuum step lies 0.26 ± 0.05 V from that of the stack with no layer, for an unknown cause. So the zero of these shifts is unsure by about that much, and those from the blank were mostly more negative than the measured ones.", "threshold_shift_of_all_cells_V": {"mean": -0.286, "standard_error": 0.068, "cells": 128, "mean_from_the_stack_with_no_layer": -0.021}, "r2SCAN": {"vacuum_step_hafnia_less_silica_eV": -1.625, "slab_gap_eV": 4.196, "highest_filled_state_shares": {"Si": 0.0, "O": 0.95, "Hf": 0.05, "Zr": 0.01, "Y": 0.0}, "lowest_empty_state_shares": {"Si": 0.01, "O": 0.41, "Hf": 0.35, "Zr": 0.21, "Y": 0.01}, "threshold_shift_V": 0.207, "largest_force_left_eV_per_angstrom": 0.113, "dopants": {"Y": {"effective_coordination_number": 4.62, "oxygen_bond_angstrom": 2.245, "share_of_its_oxygens_on_Si": 0.53, "share_of_its_oxygens_on_Hf": 0.47}, "Zr": {"effective_coordination_number": 5.15, "oxygen_bond_angstrom": 2.074, "share_of_its_oxygens_on_Si": 0.33, "share_of_its_oxygens_on_Hf": 0.71}}, "Si_O_Si_bridges": 39, "oxygens_on_one_Si": 18, "O_O_bonds": 0}, "structure_from_the_learned_potentials": {"cell_angstrom": [10.5, 10.5, 29.0], "elements": "Si O O Si Si Si Si O O Si Si O Si O O O O O O Si O O Si O O O O Si O Si O Si O O O O O O Si O O O Si O Si O Si Si O Si O Si Si O O Si O O O O O O O Si O Si O O O O O O O O O Hf Hf Hf O O O Hf O Hf O Hf O Hf Hf Hf O O O Hf O O Hf Hf O O Hf Hf O O O Hf O O Hf O O Hf O O O O O Hf Hf O O Hf O O Hf O O Hf Hf O O O O O O O O O O O Hf O O O O O O Zr O O O O Y O O O Y Zr Zr O Y O Zr Y O O", "tags": "0001100000110101011101100110010111110111010011111000110111100100101010101212122222122221221121121121212111221112112121221122122221112112112111221111111111111111111111", "positions_angstrom": [[0.76, 0.581, 5.746], [4.452, 4.374, 7.912], [8.65, 3.185, 6.635], [9.729, 5.135, 13.965], [9.388, 4.63, 10.43], [4.683, 7.5, 6.445], [5.706, 1.906, 5.838], [0.191, 9.733, 6.453], [2.17, 0.05, 5.094], [8.631, 1.666, 6.046], [5.545, 9.087, 10.672], [7.287, 3.418, 15.445], [9.533, 9.768, 7.595], [2.884, 4.563, 13.521], [4.379, 6.017, 5.833], [8.233, 3.597, 10.944], [1.183, 1.844, 6.671], [2.023, 8.691, 9.487], [8.8, 6.174, 10.59], [6.69, 3.793, 11.404], [5.341, 3.475, 5.574], [5.56, 10.014, 9.29], [7.236, 6.583, 10.514], [3.704, 10.429, 7.348], [3.813, 7.754, 7.801], [2.961, 1.655, 11.993], [0.232, 4.391, 11.242], [9.352, 4.511, 7.239], [2.787, 3.875, 5.935], [1.229, 7.305, 14.624], [4.206, 8.718, 5.455], [3.646, 5.501, 14.572], [10.229, 9.88, 9.045], [8.883, 1.569, 15.862], [6.298, 5.356, 11.023], [5.853, 2.535, 10.898], [7.197, 1.58, 5.296], [4.812, 6.694, 18.241], [3.185, 4.426, 9.05], [4.329, 8.017, 10.428], [8.646, 0.603, 7.288], [3.059, 3.603, 10.498], [1.56, 3.396, 6.883], [2.054, 3.38, 8.428], [3.235, 7.606, 9.293], [10.37, 3.629, 14.092], [0.211, 9.55, 12.965], [2.849, 1.921, 10.398], [9.17, 5.304, 15.543], [7.62, 7.162, 7.594], [9.89, 1.242, 5.053], [4.726, 0.668, 8.379], [7.298, 1.785, 15.394], [1.642, 0.991, 9.806], [8.622, 8.436, 7.591], [1.07, 9.954, 9.935], [6.897, 6.802, 8.962], [4.045, 1.556, 9.458], [0.337, 7.711, 15.948], [9.582, 4.357, 8.835], [0.354, 4.46, 6.604], [0.746, 9.853, 11.49], [4.675, 0.869, 5.119], [4.265, 4.461, 6.288], [6.283, 1.266, 16.531], [3.661, 10.243, 5.723], [2.855, 5.993, 9.405], [8.454, 5.859, 7.01], [0.25, 0.336, 13.979], [5.608, 1.663, 7.456], [6.823, 8.061, 11.148], [6.298, 7.531, 6.707], [9.669, 3.783, 18.078], [6.58, 1.55, 23.945], [10.182, 5.055, 20.265], [5.142, 1.549, 22.419], [10.289, 0.018, 15.893], [10.398, 5.044, 22.415], [6.255, 10.298, 22.132], [9.025, 5.043, 23.883], [3.729, 6.804, 21.94], [10.392, 1.548, 22.416], [4.943, 9.086, 16.538], [5.14, 8.55, 22.425], [3.727, 10.302, 21.937], [7.728, 10.297, 23.517], [8.987, 3.289, 21.932], [3.688, 6.541, 19.816], [7.73, 6.796, 23.517], [7.731, 3.294, 23.515], [1.959, 9.752, 19.253], [1.252, 4.419, 16.529], [3.769, 8.554, 23.897], [0.896, 5.114, 18.559], [9.969, 6.707, 18.134], [8.981, 6.799, 21.932], [5.831, 1.754, 18.374], [1.082, 1.182, 18.841], [1.328, 8.549, 23.944], [7.546, 7.253, 17.705], [2.478, 6.799, 23.522], [0.769, 8.436, 18.27], [6.264, 3.297, 22.124], [2.441, 1.494, 20.296], [2.304, 5.016, 20.032], [8.713, 3.541, 19.851], [1.014, 3.296, 22.124], [6.586, 5.045, 23.945], [3.803, 10.427, 19.863], [3.48, 1.598, 15.235], [1.661, 9.699, 16.578], [2.48, 3.296, 23.518], [4.927, 1.706, 20.303], [10.027, 10.226, 18.05], [1.007, 6.798, 22.131], [4.5, 8.487, 20.161], [1.005, 10.3, 22.131], [8.606, 6.85, 19.728], [2.476, 10.3, 23.521], [9.021, 8.549, 23.887], [3.541, 0.9, 17.893], [3.496, 10.355, 16.233], [3.771, 1.549, 23.893], [3.736, 3.295, 21.936], [3.446, 3.321, 19.921], [6.256, 6.8, 22.134], [1.334, 5.046, 23.944], [10.392, 8.549, 22.417], [5.147, 5.046, 22.42], [7.386, 8.43, 19.87], [5.074, 6.02, 14.045], [10.128, 8.444, 20.097], [8.977, 10.299, 21.93], [4.797, 4.947, 20.369], [10.136, 1.597, 20.159], [6.581, 8.548, 23.947], [5.765, 10.318, 18.889], [7.616, 1.944, 19.212], [1.328, 1.552, 23.946], [3.981, 4.562, 15.863], [10.02, 3.348, 16.175], [1.87, 3.124, 18.534], [3.774, 5.048, 23.889], [9.021, 1.543, 23.89], [5.541, 9.992, 12.025], [2.697, 6.778, 14.995], [9.223, 8.968, 12.882], [6.814, 5.113, 14.367], [0.386, 6.216, 13.745], [8.4, 5.273, 13.11], [2.043, 6.928, 18.513], [6.907, 0.937, 14.058], [8.5, 10.31, 19.754], [0.806, 1.77, 16.671], [8.647, 9.325, 15.65], [1.35, 8.574, 13.641], [7.316, 9.136, 13.645], [2.961, 3.076, 16.625], [8.757, 7.336, 16.168], [6.285, 3.666, 13.007], [1.53, 3.4, 12.558], [4.471, 3.267, 18.115], [5.86, 8.292, 18.216], [5.174, 1.629, 12.676], [7.368, 7.161, 14.741], [7.604, 5.11, 19.775]]}, "structure_after_r2SCAN": {"cell_angstrom": [10.5, 10.5, 29.0], "elements": "Si O O Si Si Si Si O O Si Si O Si O O O O O O Si O O Si O O O O Si O Si O Si O O O O O O Si O O O Si O Si O Si Si O Si O Si Si O O Si O O O O O O O Si O Si O O O O O O O O O Hf Hf Hf O O O Hf O Hf O Hf O Hf Hf Hf O O O Hf O O Hf Hf O O Hf Hf O O O Hf O O Hf O O Hf O O O O O Hf Hf O O Hf O O Hf O O Hf Hf O O O O O O O O O O O Hf O O O O O O Zr O O O O Y O O O Y Zr Zr O Y O Zr Y O O", "tags": "0001100000110101011101100110010111110111010011111000110111100100101010101212122222122221221121121121212111221112112121221122122221112112112111221111111111111111111111", "positions_angstrom": [[0.76, 0.581, 5.746], [4.452, 4.374, 7.912], [8.65, 3.185, 6.635], [9.696, 5.226, 14.006], [9.362, 4.65, 10.426], [4.683, 7.5, 6.445], [5.706, 1.906, 5.838], [0.191, 9.733, 6.453], [2.17, 0.05, 5.094], [8.631, 1.666, 6.046], [5.549, 9.127, 10.673], [7.2, 3.51, 15.507], [9.533, 9.768, 7.595], [2.849, 4.643, 13.524], [4.379, 6.017, 5.833], [8.181, 3.65, 10.942], [1.183, 1.844, 6.671], [2.023, 8.703, 9.494], [8.792, 6.201, 10.584], [6.654, 3.867, 11.439], [5.341, 3.475, 5.574], [5.58, 10.032, 9.281], [7.233, 6.627, 10.516], [3.704, 10.429, 7.348], [3.813, 7.754, 7.801], [2.946, 1.7, 12.012], [0.189, 4.4, 11.266], [9.352, 4.511, 7.239], [2.787, 3.875, 5.935], [1.185, 7.38, 14.69], [4.206, 8.718, 5.455], [3.587, 5.559, 14.613], [10.229, 9.885, 9.052], [8.852, 1.694, 15.89], [6.278, 5.435, 11.07], [5.79, 2.622, 10.943], [7.197, 1.58, 5.296], [4.738, 6.8, 18.343], [3.182, 4.437, 9.048], [4.332, 8.056, 10.431], [8.646, 0.603, 7.288], [3.054, 3.616, 10.491], [1.56, 3.396, 6.883], [2.054, 3.38, 8.428], [3.24, 7.623, 9.297], [10.361, 3.736, 14.161], [0.22, 9.64, 13.004], [2.84, 1.936, 10.408], [9.106, 5.402, 15.578], [7.62, 7.162, 7.594], [9.89, 1.242, 5.053], [4.726, 0.668, 8.379], [7.252, 1.88, 15.473], [1.63, 1.003, 9.825], [8.622, 8.436, 7.591], [1.068, 9.962, 9.95], [6.894, 6.796, 8.961], [4.036, 1.531, 9.478], [0.299, 7.734, 16.028], [9.582, 4.357, 8.835], [0.354, 4.46, 6.604], [0.776, 9.861, 11.519], [4.675, 0.869, 5.119], [4.265, 4.461, 6.288], [6.306, 1.352, 16.659], [3.661, 10.243, 5.723], [2.863, 6.007, 9.409], [8.454, 5.859, 7.01], [0.239, 0.438, 14.009], [5.608, 1.663, 7.456], [6.837, 8.116, 11.127], [6.298, 7.531, 6.707], [9.572, 3.889, 18.155], [6.474, 1.672, 24.042], [10.094, 5.173, 20.358], [5.036, 1.671, 22.517], [10.246, 0.15, 15.931], [10.291, 5.166, 22.512], [6.148, 10.42, 22.23], [8.919, 5.165, 23.981], [3.622, 6.926, 22.037], [10.286, 1.67, 22.514], [4.838, 9.198, 16.657], [5.033, 8.672, 22.522], [3.62, 10.424, 22.034], [7.621, 10.419, 23.615], [8.88, 3.411, 22.029], [3.594, 6.666, 19.907], [7.624, 6.918, 23.615], [7.624, 3.416, 23.613], [1.865, 9.873, 19.328], [1.174, 4.546, 16.636], [3.663, 8.676, 23.994], [0.808, 5.241, 18.648], [9.88, 6.825, 18.222], [8.874, 6.921, 22.03], [5.748, 1.847, 18.471], [0.986, 1.31, 18.932], [1.222, 8.671, 24.042], [7.484, 7.431, 17.763], [2.371, 6.921, 23.619], [0.675, 8.561, 18.349], [6.157, 3.419, 22.221], [2.342, 1.604, 20.388], [2.212, 5.131, 20.106], [8.625, 3.667, 19.936], [0.908, 3.418, 22.222], [6.48, 5.167, 24.042], [3.696, 10.542, 19.955], [3.42, 1.683, 15.323], [1.567, 9.787, 16.657], [2.373, 3.418, 23.616], [4.83, 1.824, 20.396], [9.948, 10.355, 18.108], [0.9, 6.92, 22.229], [4.4, 8.604, 20.258], [0.898, 10.422, 22.228], [8.523, 6.977, 19.82], [2.369, 10.422, 23.618], [8.915, 8.671, 23.985], [3.443, 0.984, 17.97], [3.398, 10.446, 16.312], [3.664, 1.671, 23.991], [3.629, 3.417, 22.033], [3.358, 3.438, 20.012], [6.149, 6.922, 22.231], [1.227, 5.168, 24.042], [10.285, 8.671, 22.514], [5.04, 5.168, 22.518], [7.29, 8.544, 19.974], [5.032, 6.076, 14.126], [10.024, 8.577, 20.193], [8.87, 10.421, 22.028], [4.691, 5.065, 20.468], [10.046, 1.71, 20.263], [6.475, 8.67, 24.045], [5.661, 10.429, 18.991], [7.516, 2.071, 19.335], [1.222, 1.674, 24.043], [3.868, 4.611, 15.905], [9.972, 3.481, 16.25], [1.773, 3.235, 18.634], [3.668, 5.17, 23.987], [8.914, 1.665, 23.988], [5.534, 10.046, 12.025], [2.652, 6.838, 15.04], [9.228, 9.071, 12.911], [6.787, 5.191, 14.399], [0.332, 6.327, 13.782], [8.376, 5.344, 13.138], [1.944, 7.064, 18.638], [6.844, 1.017, 14.147], [8.417, 10.425, 19.848], [0.765, 1.89, 16.736], [8.65, 9.42, 15.676], [1.327, 8.677, 13.746], [7.327, 9.232, 13.667], [2.875, 3.144, 16.721], [8.707, 7.441, 16.226], [6.277, 3.737, 13.043], [1.502, 3.439, 12.591], [4.379, 3.351, 18.202], [5.777, 8.409, 18.313], [5.138, 1.684, 12.705], [7.355, 7.266, 14.762], [7.524, 5.237, 19.858]]}, "run_times": ["melt and quench of 2 cells with the learned potential PET-MAD, 64 runs (166 atoms): 2,063 to 6,118 s each on 4 vCPUs (AMD EPYC, Intel Xeon).", "r²SCAN relaxation, 128 runs (166 atoms): 125 to 1,102 s each on 16 vCPUs (AMD EPYC, Intel Xeon).", "HSE06 single point, 4 runs (166 atoms): 423 to 1,475 s each on 16 vCPUs (AMD EPYC, Intel Xeon)."]}